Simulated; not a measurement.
{"formula": "Mo2Rh3Pt3", "space_group": "P-6m2", "property": "orbital make-up of the electronic states", "method": {"name": "r²SCAN, with Löwdin's projections of the states", "program": "our DFT code", "known_error": "In our tests on 61 crystals, our DFT code and VASP agreed within 0.05 eV on a centre and 1 point on a share nine times in ten, but another choice of orbitals often changes a share by 10 to 60% of itself, and typically moves a centre by 0.1 eV, or by 0.3 for an early metal's d and 0.7 for a metal's p."}, "notes": ["Our DFT code projects the states on free atoms' orbitals, made orthogonal by Löwdin's method, and our own script averages over energy, so counts and shares are approximate.", "A shell's centre is the mean energy of the middle 80% of its filled states, over all its element's atoms, and its marks are the means around their 10% and 90% points. Its count includes its share of the bonds, so a formally empty shell has one too.", "Energies are from the Fermi level, and states are counted down to −12 eV, or −17 for Mo 4d. A shell may have gaps between its marks, so its centre is a mean and needn't be a level. Weight in a distant band can pull a mark far out, and the centre too.", "Densities of states are of both spins, and are converged to about 5%, except beside narrow peaks and in dips. Those at the Fermi level are averaged over about 0.1 eV, so beside a steep edge they take in its tail.", "The rest of the states lies in shells that aren't named, such as most elements' outer s, or in no orbital, as between the atoms. Most metals' empty p shells aren't projected on, so their neighbours' counts and shares take in part of that weight.", "These states are calculated without spin–orbit coupling, which would split Pt 5d."], "structure": {"cell": {"a": 5.512, "c": 4.448}, "sites": [["Mo", "1a", 0, 0, 0], ["Mo", "1d", "1/3", "2/3", 0.5], ["Rh", "3j", 0.4966, 0.5034, 0], ["Pt", "3k", 0.8346, 0.1654, 0.5]], "relaxed_in": "r²SCAN", "starting_structure": "a calculated one from the Open Quantum Materials Database"}, "values": {"filled_shells": {"Mo 4d": {"electrons_per_atom": 5.1, "centre_eV": -3.45, "lower_mark_eV": -6.4, "upper_mark_eV": -0.8}, "Rh 4d": {"electrons_per_atom": 8.2, "centre_eV": -3.13, "lower_mark_eV": -5.7, "upper_mark_eV": -0.9}, "Pt 5d": {"electrons_per_atom": 8.8, "centre_eV": -4.38, "lower_mark_eV": -6.5, "upper_mark_eV": -1.5}}, "states_at_the_fermi_level_per_eV_per_atom": 1.16, "mean_states_per_eV_per_atom_in_ranges_from_the_fermi_level": {"−1.5 to 0 eV": 0.77, "−0.3 to 0 eV": 0.91, "0 to 0.3 eV": 1.07, "0 to 1.5 eV": 1.12}, "shares_at_the_fermi_level_percent": {"Rh 4d": 40, "Mo 4d": 31, "Pt 5d": 22, "the rest": 7}, "states_at_the_fermi_level_per_eV_per_atom_of_its_element": {"Mo 4d": 1.46, "Rh 4d": 1.25, "Pt 5d": 0.68}}, "ground_state": {"method": "r²SCAN", "program": "our DFT code", "energy_above_hull_meV_per_atom": 61, "magnetic_order": "none"}, "notes_on_the_results": {"notes": ["Within 1.5 eV of the Fermi level the density of states, per eV and atom and averaged over about 0.1 eV, is highest (1.55) at the lower end of that range. Within 1.5 eV of the Fermi level it is lowest (0.56) at −0.85 eV."]}, "run_times": {"this_property": ["Our DFT code, r²SCAN single point with density of states (8 atoms, 8×8×8 k-mesh, 2,940-point k-mesh for the density of states): 98 s on 4 vCPUs (Intel Xeon)."]}}